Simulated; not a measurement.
{"formula": "Tl2S", "space_group": "R3", "property": "relaxed structure and ground state", "method": {"name": "PBE", "program": "VASP 6.6.1", "in_general": "The crystal is relaxed with density functional theory in VASP, a plane-wave PAW code, using PBE, a GGA functional, with spin. DFT starts from a learned potential's guess (PET-MAD or PET-OMat) where that lies near the starting structure, and from the starting structure too where the guess goes far. A few collinear magnetic orders are tried wherever a moment survives, and the relaxation keeps the starting symmetry unless such an order lowers it. All this is at 0 K, for perfectly ordered crystals, without zero-point energy, spin–orbit coupling, a Hubbard U or long-range dispersion forces. VASP gives the energies, forces and stresses, and our own optimiser moves the atoms and the cell, with the stress corrected for the finite cutoff.", "caveats": ["Spin–orbit coupling, which is left out, may narrow or close this gap. In our tests on 202 insulators with thallium, pooled over methods from PBE and r²SCAN to hybrids and G₀W₀, it took 0.15 eV off the gap in the median, and up to 1.0."]}, "structure": {"cell": {"a": 12.632, "c": 19.324}, "sites": [["Tl", "9b", 0.0928, 0.8718, 0], ["Tl", "9b", 0.1086, 0.5716, 0.998], ["Tl", "9b", 0.1112, 0.5735, 0.3327], ["Tl", "9b", 0.2034, 0.4414, 0.8381], ["Tl", "9b", 0.2242, 0.0943, 0.8375], ["Tl", "9b", 0.2215, 0.0928, 0.5027], ["S", "3a", 0, 0, 0.0881], ["S", "3a", 0, 0, 0.4153], ["S", "3a", 0, 0, 0.7529], ["S", "9b", 0.0005, 0.6667, 0.1045], ["S", "9b", 0.0006, 0.3337, 0.7312]], "relaxed_in": "PBE", "starting_structure": "a measured one from the Crystallography Open Database", "before_relaxation": {"space_group": "R3", "cell": {"a": 12.15, "c": 18.19}, "sites": [["Tl", "9b", 0.0773, 0.8743, 0], ["Tl", "9b", 0.0935, 0.562, 0.9812], ["Tl", "9b", 0.0948, 0.5679, 0.3122], ["Tl", "9b", 0.1986, 0.426, 0.8494], ["Tl", "9b", 0.2045, 0.0791, 0.8298], ["Tl", "9b", 0.2066, 0.0821, 0.496], ["S", "3a", 0, 0, 0.1146], ["S", "3a", 0, 0, 0.3859], ["S", "3a", 0, 0, 0.7187], ["S", "9b", 0.0025, 0.663, 0.105], ["S", "9b", 0.0099, 0.3425, 0.7248]]}}, "values": {"volume_Å3_per_atom": 32.97, "density_g_per_cm3": 7.4, "formation_energy_eV_per_atom": -0.346, "band_gap_eV": 0.73, "least_direct_gap_eV": 1.07, "magnetic_order": "none"}, "measured": ["Measured at an unlisted temperature: a = 12.150 Å and c = 18.190 Å (Giester et al., Journal of Solid State Chemistry, 2002; COD 9012277). The relaxed volume is 14.8% larger. In the measured cell, the relaxed fractional coordinates put the farthest atom 0.60 Å from its measured place. One Tl atom's 2 nearest Tl in the measured crystal lie at a mean of 3.49 Å, and in the relaxed one the same atoms lie at a mean of 3.96 Å. Either the calculation or the measurement may be at fault, since published coordinates are often much less sure than the cell."], "notes_on_the_results": {"notes": ["Relaxed Tl₂S: space group R3, which is within 0.1 Å of space group R-3, 27 atoms in the primitive cell, 32.97 Å³ per atom, 7.40 g/cm³", "Neighbours: Tl1, Tl2, Tl3, Tl4, Tl5 and Tl6 have 3 S at 2.91 to 3.03 Å [TlS₃ trigonal pyramid]. S1, S2, S3, S4 and S5 have 6 Tl at 2.91 to 3.03 Å [STl₆ octahedron, angles 79 to 103°]. The shortest Tl–Tl distance is 3.85 Å.", "The strongest bonds, judged by their lengths, form layers, and the shortest contact between those is Tl–Tl at 3.96 Å.", "DFT ends in this structure from the starting structure.", "Formation energy: −0.346 eV per atom, from hcp Tl (space group P6_3/mmc) and orthorhombic S₈ (space group Fddd).", "Magnetism: no moments survive from a start with parallel spins.", "Band gap (PBE): 0.73 eV, indirect, from Γ to the zone-boundary point k = (0, 0.5, 1). The least direct gap is 1.07 eV, at a point near k = (0.35, −0.01, 0.31). Spin–orbit coupling, which is left out, may narrow or close this gap. In our tests on 202 insulators with thallium, pooled over methods from PBE and r²SCAN to hybrids and G₀W₀, it took 0.15 eV off the gap in the median, and up to 1.0. Here k is in the reciprocal axes of the conventional cell."]}, "run_times": {"this_calculation": ["The learned potential PET-MAD, first guess at the structure, which DFT may not use (27 atoms): 13 s on 4 vCPUs (AMD EPYC).", "VASP, PBE single point, 2 runs (27 atoms, 9 k-points, spin-polarised, light settings): 1.9 to 2.0 min each on 32 vCPUs (AMD EPYC).", "The learned potential PET-OMat, finite-difference Hessian to precondition DFT's relaxation, 7 runs (27 atoms): 11 to 19 s each on 4 vCPUs (AMD EPYC), summing to 1.7 min.", "VASP, PBE relaxation, 7 runs (27 atoms): from 3.3 min (4 k-points, 3 steps) to 16 min (3×3×3 k-mesh, 6 steps) on 32 vCPUs, summing to 72 min.", "VASP, PBE single point with band energies (27 atoms, 3×3×3 k-mesh, bands at 140 k-points): 29 min on 32 vCPUs (Intel Xeon).", "Together these used 56 vCPU-hours."]}}